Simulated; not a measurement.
{"formula": "Cs4BiPa3O12", "space_group": "Im-3m", "property": "relaxed structure and formation energy", "method": {"name": "r²SCAN", "program": "dft", "known_error": "On compounds of Pa to Cm in our tests, with or without rVV10, it missed over 50 measured formation enthalpies by 0.07 to 0.08 eV per atom and 147 volumes by 2.2% on average. Its competing phases and elements may have used any of our builds. Put on one zero, their energies agreed within 0.13 meV per atom in nine of ten, but about one magnetic run in fifty ended in another state."}, "notes": ["A learned potential took the relaxation's first steps, and DFT finished it. No distortion of lower symmetry was looked for, except any that an order of spins or orbitals brings, so the crystal may be unstable against one.", "The values with spin–orbit coupling rest on a further run, with no atom moved. All the others leave it out. With Pa to Cm we haven't tested the coupling's effect on the formation energy against measurement, and it can differ much between functionals and between programs.", "The hull is built from a list of measured and predicted phases of these elements, in the same method. Most of those were relaxed by a learned potential and then loosely by DFT, which in a few left the potential's cell as it was.", "In our tests the cohesive energies of Th to Cm missed by up to 1 eV per atom.", "Without spin–orbit coupling, which lowers free atoms of Tl, Pb, Bi and Po, the cohesive energy is too high.", "A label such as O1 counts that element's sites, in the structure's order.", "The formation energy is relative to bcc Cs, rhombohedral Bi, tetragonal Pa and O₂ molecules.", "Our list of phases has no other structure of this formula, so none was compared.", "Few compounds of Pa have been made, so a missing competing phase is likelier than usual.", "Protactinium has no stable isotope, so this crystal is radioactive.", "Its two gaps alone don't show whether spin–orbit coupling has inverted the bands.", "Where empty 5f levels set the gap, that in r²SCAN can be far narrower than a hybrid functional's, and we haven't tested it against measurement.", "With spin–orbit coupling a gap in r²SCAN is usually too narrow, unless the bands are inverted, so it needn't be nearer the real one than the gap without."], "caution": "Some of these results are doubtful; see the notes after them.", "values": {"formation_energy_eV_per_atom": -2.769, "energy_above_hull_meV_per_atom": 19, "cohesive_energy_eV_per_atom": 5.68, "band_gap_eV": 1.36, "density_g_per_cm3": 7.94, "volume_Å3_per_atom": 16.99, "magnetic_order": "none", "formation_energy_with_spin_orbit_eV_per_atom": -2.76, "band_gap_with_spin_orbit_eV": 1.1, "dimensions_of_bonding": 3, "is_polar": false, "nearest_neighbours_Å": {"Bi–O": 2.18, "Pa–O": 2.2, "Cs–O": 3.11}, "neighbours": {"Cs": "12 O at 3.11 Å [CsO₁₂ cuboctahedron]", "Bi": "6 O at 2.18 Å [BiO₆ octahedron]", "Pa": "6 O (4 at 2.20 and 2 at 2.21 Å) [PaO₆ octahedron]", "O1": "2 Pa at 2.20 Å (180° apart) and 4 Cs at 3.11 Å", "O2": "1 Bi at 2.18 Å, 1 Pa at 2.21 Å and 4 Cs at 3.11 Å"}, "shortest_distances_of_other_pairs_Å": {"Cs–Bi": 3.81, "Cs–Pa": 3.81}, "lowest_mixture_of_other_formulas": [{"formula": "CsPaO3", "space_group": "Fd-3m", "share_of_atoms": 0.75, "formation_energy_eV_per_atom": -3.303, "structure_is_from": "our own calculations"}, {"formula": "CsBiO3", "space_group": "R-3", "share_of_atoms": 0.25, "formation_energy_eV_per_atom": -1.241, "structure_is_by_analogy": true}], "energy_above_that_mixture_meV_per_atom": 19}, "structure": {"cell": {"a": 8.792}, "sites": [["Cs", "8c", 0.25, 0.25, 0.25], ["Bi", "2a", 0, 0, 0], ["Pa", "6b", 0, 0.5, 0.5], ["O", "12d", 0.25, 0, 0.5], ["O", "12e", 0.2483, 0, 0]], "relaxed_in": "r²SCAN", "before_relaxation": {"source": "a calculated one from the Alexandria database", "space_group": "Im-3m", "cell": {"a": 8.867}, "sites": [["Cs", "8c", 0.25, 0.25, 0.25], ["Bi", "2a", 0, 0, 0], ["Pa", "6b", 0, 0.5, 0.5], ["O", "12d", 0.25, 0, 0.5], ["O", "12e", 0.251, 0, 0]]}}, "notes_on_the_results": {"notes": ["Through its 6 O, Bi shares corners with 6 Pa. Through its 6 O, Pa shares corners with 2 Bi and 4 Pa (Pa–O–Pa 180°). That count leaves out Cs.", "No moments survive from a start with parallel spins.", "Whether the band gap is direct is left open, since the calculated cell is nearly 4 copies of a smaller one, whose bands it folds together."]}, "run_times": {"relaxation_and_ground_state": ["The learned potential PET-MAD, first guess at the structure, which DFT may not use (20 atoms): 16 s on 4 vCPUs (AMD EPYC).", "r²SCAN single point, 3 runs (20 atoms): from 13 s (3×3×3 k-mesh) to 18 s (5×5×5 k-mesh) on 4 vCPUs (Intel Xeon), summing to 48 s.", "r²SCAN relaxation (20 atoms, 4×4×4 k-mesh, 6 steps): 26 s on 4 vCPUs (Intel Xeon).", "r²SCAN single point with band energies, 2 runs (20 atoms, 3×3×3 k-mesh): 7 s (bands at 8 k-points) and 22 s (bands at 19 k-points) on 4 vCPUs (Intel Xeon).", "r²SCAN+SOC single point with band energies, 2 runs (20 atoms, 3×3×3 k-mesh): 9 s (with a search for the band edges over many further k-points) and 11 s (bands at 5 k-points) on 16 vCPUs (Intel Xeon).", "Together these used 13 vCPU-minutes."]}}